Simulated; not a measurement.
{"formula": "FeCoCuGe2", "space_group": "Pmma", "property": "relaxed structure and formation energy", "method": {"name": "r²SCAN", "program": "dft", "known_error": "On magnetic metals in our tests, it missed measured formation enthalpies by 0.08 eV per atom and volumes by 2% on average. Its competing phases and elements may have used any of our builds. Put on one zero, their energies agreed within 0.13 meV per atom in nine of ten, but about one magnetic run in fifty ended in another state."}, "notes": ["A learned potential took the relaxation's first steps, and DFT finished it. No distortion of lower symmetry was looked for, except any that an order of spins or orbitals brings, so the crystal may be unstable against one.", "The hull is built from a list of measured and predicted phases of these elements, in the same method. Most of those were relaxed by a learned potential and then loosely by DFT, which in a few left the potential's cell as it was.", "In our tests the cohesive energies of 22 transition metals missed by 0.4 eV per atom on average, and a compound carries its elements' errors in proportion.", "The states at the Fermi level are averaged over about 0.1 eV.", "A label such as Ge1 counts that element's sites, in the structure's order.", "Our list of phases has no other structure of this formula, so none was compared.", "r²SCAN puts the magnetic metals Cr, Fe and Co too low in energy beside many of their compounds, so one that has been made can seem unstable, most of all where that element is among its competing phases. In our tests, the formation energies of CoSb, Co₂P, Zr₂Co, HfCo₂, FeGe, FeSi and Cr₃Si lay about 0.1 to 0.2 eV per atom above measured ones, but those of Pt's alloys with Cr or Fe (CrPt₃, FePt, FePt₃ and Fe₃Pt) lay about as far below.", "r²SCAN can give a metal moments that are too large, or that the real one lacks, and can choose the wrong order."], "values": {"formation_energy_eV_per_atom": -0.01, "energy_above_hull_meV_per_atom": 83, "cohesive_energy_eV_per_atom": 4.22, "band_gap_eV": 0.0, "states_at_fermi_level_per_eV_per_atom": 0.27, "unenhanced_sommerfeld_coefficient_mJ_per_K2_per_mol_of_atoms": 0.64, "density_g_per_cm3": 8.17, "volume_Å3_per_atom": 13.16, "magnetic_order": "antiferromagnetic", "kind_of_order_is_decided_in_this_method": true, "net_moment_μB_per_formula_unit": 0.0, "dimensions_of_bonding": 3, "is_polar": false, "nearest_neighbours_Å": {"Fe–Ge": 2.37, "Co–Ge": 2.41, "Cu–Cu": 2.46}, "neighbours": {"Fe": "5 Ge (1 at 2.37, 2 at 2.47 and 2 at 2.49 Å), 4 Cu at 2.56 Å and 2 Co at 2.62 Å", "Co": "6 Ge (2 at 2.41 and 4 at 2.47 Å), 2 Co at 2.46 Å and 2 Fe at 2.62 Å", "Cu": "2 Cu at 2.46 Å, 4 Fe at 2.56 Å and 6 Ge (4 at 2.67 and 2 at 2.84 Å)", "Ge1": "3 Fe (1 at 2.37 and 2 at 2.47 Å), 2 Co at 2.41 Å and 4 Cu at 2.67 Å", "Ge2": "4 Co at 2.47 Å, 2 Fe at 2.49 Å, 2 Cu at 2.84 Å and 2 Ge at 2.95 Å"}, "shortest_distances_of_other_pairs_Å": {"Fe–Fe": 3.25, "Co–Cu": 3.92}, "lowest_mixture_of_other_formulas": [{"formula": "Co2FeGe", "space_group": "Fm-3m", "share_of_atoms": 0.4, "formation_energy_eV_per_atom": -0.205, "structure_is_from": "the Materials Project"}, {"formula": "Ge", "share_of_atoms": 0.267}, {"formula": "Cu", "share_of_atoms": 0.2}, {"formula": "Fe3Ge", "space_group": "Pm-3m", "share_of_atoms": 0.133, "formation_energy_eV_per_atom": -0.075, "structure_is_from": "the Materials Project"}], "energy_above_that_mixture_meV_per_atom": 83}, "structure": {"cell": {"a": 4.914, "b": 3.964, "c": 6.755}, "sites": [["Fe", "2e", 0.25, 0, 0.3427], ["Co", "2a", 0, 0, 0], ["Cu", "2d", 0, 0.5, 0.5], ["Ge", "2e", 0.25, 0, 0.6937], ["Ge", "2f", 0.25, 0.5, 0.1207]], "relaxed_in": "r²SCAN", "before_relaxation": {"source": "a calculated one, made by putting other elements into a structure from the Materials Project or the Crystallography Open Database and relaxing it with the learned potential PET-OMat", "space_group": "Pmma", "cell": {"a": 4.989, "b": 3.908, "c": 6.686}, "sites": [["Fe", "2e", 0.25, 0, 0.3439], ["Co", "2a", 0, 0, 0], ["Cu", "2d", 0, 0.5, 0.5], ["Ge", "2e", 0.25, 0, 0.6984], ["Ge", "2f", 0.25, 0.5, 0.1244]]}}, "notes_on_the_results": {"notes": ["The formation energy is relative to ferromagnetic bcc Fe, ferromagnetic fcc Co (lower in r²SCAN than its usual form), fcc Cu and diamond Ge.", "It has no gap, as the valence and conduction bands overlap, by at least 0.31 eV."]}, "run_times": {"relaxation_and_ground_state": ["The learned potential PET-OMat, first guess at the structure, which DFT may not use (10 atoms): 9 s on 4 vCPUs (AMD EPYC).", "r²SCAN single point, 13 runs (10 atoms): from 11 s (240 k-points, light settings) to 49 s (240 k-points, spin-polarised, light settings) on 4 vCPUs (Intel Xeon), summing to 6.0 min.", "r²SCAN single point, 22 runs (spin-polarised): from 9 s (20 atoms, 120 k-points, light settings) to 56 s (20 atoms, 144 k-points, light settings) on 16 vCPUs, summing to 7.8 min.", "r²SCAN relaxation, 4 runs (spin-polarised): from 20 s (10 atoms, 280 k-points, 6 steps) to 74 s (20 atoms, 150 k-points, 6 steps) on 16 vCPUs, summing to 2.9 min.", "r²SCAN single point with band energies, 3 runs (20 atoms, 320 k-points, spin-polarised): from 39 s (bands at 27 k-points) to 66 s (bands at 22 k-points) on 16 vCPUs, summing to 2.5 min.", "Together these used 3.9 vCPU-hours."]}}